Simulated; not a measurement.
{"formula": "TaMnPd14", "space_group": "P4/mmm", "property": "plasma frequency and Fermi velocity", "method": {"name": "r²SCAN", "program": "The DFT code and BoltzTraP2 26.3.1", "known_error": "In our tests on 28 metals, its plasma frequencies missed the measured ones by 13% in the median and were mostly too high, most of all in the magnets Fe and FeSn, at 1.7 and 2.6 times the measured."}, "notes": ["BoltzTraP2 interpolated the bands from 10115 irreducible k-points. The sums over the Fermi surface are at 300 K, without spin–orbit coupling. The plasma frequency is Drude's, unscreened. All electrons are taken to have one mean free path λ, which isn't calculated. Correlations that make electrons heavier are left out.", "These are the figures of the magnetic order that is given, and can change much with that order.", "The remaining notes are on the crystal's structure and ground state.", "r²SCAN can give a metal moments that are too large, or that the real one lacks, and can choose the wrong order."], "caution": "The crystal's structure or ground state is in some doubt; see the notes after the results.", "structure": {"cell": {"a": 5.558, "c": 7.771}, "sites": [["Ta", "1a", 0, 0, 0], ["Mn", "1c", 0.5, 0.5, 0], ["Pd", "1b", 0, 0, 0.5], ["Pd", "1d", 0.5, 0.5, 0.5], ["Pd", "2e", 0, 0.5, 0.5], ["Pd", "2f", 0, 0.5, 0], ["Pd", "8r", 0.248, 0.248, 0.2438]], "relaxed_in": "r²SCAN", "starting_structure": "a calculated one from the Alexandria database"}, "values": {"plasma_frequency_eV": 4.06, "rms_fermi_velocity_1e5_m_per_s": 3.38, "resistivity_times_mean_free_path_1e-16_ohm_m2": 12.7, "lowest_plasma_frequency_eV": 3.7, "highest_plasma_frequency_eV": 4.23, "resistivity_times_mean_free_path_along_best_axis_1e-16_ohm_m2": 12.0, "resistivity_times_mean_free_path_along_worst_axis_1e-16_ohm_m2": 14.1, "spin_polarisation_of_current_percent": 6}, "ground_state": {"method": "r²SCAN", "program": "dft", "energy_above_hull_meV_per_atom": 27, "magnetic_order": "ferromagnetic", "kind_of_order_is_decided_in_this_method": false}, "notes_on_the_results": {"notes": ["The plasma frequency is 4.23 eV in the ab plane and 3.70 along c, with a root mean square of 4.06.", "The resistivity times λ is 12.0 × 10⁻¹⁶ Ω m² in the ab plane and 14.1 along c, with a harmonic mean of 12.7.", "The mean plasma frequency is 2.95 eV for the majority spin and 2.78 eV for the minority spin, which add in squares. In these sums the two spins have 0.33 and 0.49 states per eV and atom, with root-mean-square velocities of 3.87 and 3.00 × 10⁵ m/s. With one relaxation time, the current's spin polarisation is 6%, in favour of the majority spin.", "The remaining notes are on the crystal's structure and ground state.", "The magnetic order is undecided, since the lowest states are too close to rank with confidence."]}, "run_times": {"this_property": ["r²SCAN single point with band energies, 77 runs (16 atoms, 864 k-points, spin-polarised): from 43 s (bands at 40 k-points) to 3.4 min (bands at 234 k-points) on 16 vCPUs, summing to 2.2 h.", "BoltzTraP2, band interpolation and Boltzmann transport, 5 runs (16 atoms, 32 bands): from 9 s (100 irreducible k-points) to 31 s (1,404 irreducible k-points) on 4 vCPUs (Intel Xeon), summing to 90 s.", "BoltzTraP2, band interpolation and Boltzmann transport, 2 runs (16 atoms, 32 bands): 83 s (3,672 irreducible k-points) and 9.5 min (10,115 irreducible k-points) on 32 vCPUs.", "Together these used 41 vCPU-hours."]}}